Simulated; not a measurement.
{"formula": "NaScCl4", "space_group": "Pbcn", "property": "infrared spectrum", "method": {"name": "r²SCAN+rVV10, from the harmonic vibrations at Γ and the Born charges, with the response to a field in r²SCAN", "program": "dft", "known_error": "In our tests of r²SCAN on 200 measured infrared and Raman lines of 41 crystals, half of the frequencies were within 1.6% and nine in ten within 7%, soft ones worst, but no intensity was compared with a measurement."}, "notes": ["By symmetry, the optical modes are 8Ag + 10B1g + 8B2g + 10B3g, seen in Raman spectra alone; 9B1u + 7B2u + 9B3u, seen in infrared spectra alone; and 8Au, seen in neither.", "Only a few kinds of bond are examined in naming a mode's motion, so it may also stretch others.", "The lines are at their harmonic, transverse frequencies. Stability away from Γ wasn't calculated. Intensities are areas, averaged over directions and for a mole of the formula as it's written. A relative one has the largest as 100, and is null where symmetry forbids the line. Brackets give the direction of the field that is absorbed. Only the main shares of the kinetic energy are given.", "The remaining notes are on the crystal's structure and ground state.", "The gap of a halide in r²SCAN+rVV10 is typically 25 to 35% too narrow, by our tests."], "caution": "The crystal's structure or ground state is in some doubt; see the notes after the results.", "structure": {"cell": {"a": 6.092, "b": 15.35, "c": 6.347}, "sites": [["Na", "4c", 0, 0.1797, 0.25], ["Sc", "4c", 0, 0.4289, 0.25], ["Cl", "8d", 0.2298, 0.4498, 0.574], ["Cl", "8d", 0.239, 0.3205, 0.1038]], "relaxed_in": "r²SCAN+rVV10", "starting_structure": "a measured one from the Crystallography Open Database"}, "values": {"infrared_active_lines": 25, "strongest_line_cm-1": 275, "its_intensity_km_per_mol": 386, "total_intensity_km_per_mol": 1443, "highest_polar_longitudinal_frequency_cm-1": 387, "lines": [{"frequency_cm-1": 32, "symmetry": "B1u (∥ c)", "relative_intensity": 0, "raman_active": false, "kinetic_energy": "Cl 77%, Sc 21%"}, {"frequency_cm-1": 37, "symmetry": "B3u (∥ a)", "relative_intensity": 0, "raman_active": false, "kinetic_energy": "Cl 70%, Sc 25%"}, {"frequency_cm-1": 46, "symmetry": "B1g", "relative_intensity": null, "raman_active": true, "kinetic_energy": "Cl 80%"}, {"frequency_cm-1": 50, "symmetry": "B3g", "relative_intensity": null, "raman_active": true, "kinetic_energy": "Cl 80%"}, {"frequency_cm-1": 61, "symmetry": "B3u (∥ a)", "relative_intensity": 4, "raman_active": false, "kinetic_energy": "Cl 72%, Na 25%"}, {"frequency_cm-1": 66, "symmetry": "Au", "relative_intensity": null, "raman_active": false, "kinetic_energy": "Cl 74%, Sc 26%"}, {"frequency_cm-1": 67, "symmetry": "B1g", "relative_intensity": null, "raman_active": true, "kinetic_energy": "Cl 69%, Na 27%"}, {"frequency_cm-1": 75, "symmetry": "B1u (∥ c)", "relative_intensity": 3, "raman_active": false, "kinetic_energy": "Cl 67%, Na 30%"}, {"frequency_cm-1": 80, "symmetry": "Ag", "relative_intensity": null, "raman_active": true, "kinetic_energy": "Cl 91%"}, {"frequency_cm-1": 81, "symmetry": "B3g", "relative_intensity": null, "raman_active": true, "kinetic_energy": "Cl 64%, Na 35%"}, {"frequency_cm-1": 86, "symmetry": "Au", "relative_intensity": null, "raman_active": false, "kinetic_energy": "Cl 96%"}, {"frequency_cm-1": 87, "symmetry": "B1u (∥ c)", "relative_intensity": 0, "raman_active": false, "kinetic_energy": "Cl 74%, Na 16%"}, {"frequency_cm-1": 92, "symmetry": "Ag", "relative_intensity": null, "raman_active": true, "kinetic_energy": "Cl 66%, Na 18%, Sc 16%"}, {"frequency_cm-1": 94, "symmetry": "B2g", "relative_intensity": null, "raman_active": true, "kinetic_energy": "Cl 99%"}, {"frequency_cm-1": 97, "symmetry": "B1g", "relative_intensity": null, "raman_active": true, "kinetic_energy": "Cl 47%, Sc 39%"}, {"frequency_cm-1": 99, "symmetry": "B2u (∥ b)", "relative_intensity": 0, "raman_active": false, "kinetic_energy": "Cl 99%"}, {"frequency_cm-1": 101, "symmetry": "B3g", "relative_intensity": null, "raman_active": true, "kinetic_energy": "Cl 80%, Sc 17%"}, {"frequency_cm-1": 104, "symmetry": "B3u (∥ a)", "relative_intensity": 0, "raman_active": false, "kinetic_energy": "Cl 87%"}, {"frequency_cm-1": 104, "symmetry": "B3g", "relative_intensity": null, "raman_active": true, "kinetic_energy": "Cl 53%, Na 30%, Sc 18%"}, {"frequency_cm-1": 109, "symmetry": "B1g", "relative_intensity": null, "raman_active": true, "kinetic_energy": "Cl 82%"}, {"frequency_cm-1": 113, "symmetry": "B2g", "relative_intensity": null, "raman_active": true, "kinetic_energy": "Cl 68%, Sc 18%"}, {"frequency_cm-1": 121, "symmetry": "B1u (∥ c)", "relative_intensity": 6, "raman_active": false, "kinetic_energy": "Cl 60%, Sc 25%, Na 15%"}, {"frequency_cm-1": 123, "symmetry": "B2g", "relative_intensity": null, "raman_active": true, "kinetic_energy": "Cl 96%"}, {"frequency_cm-1": 128, "symmetry": "Ag", "relative_intensity": null, "raman_active": true, "kinetic_energy": "Cl 91%"}, {"frequency_cm-1": 134, "symmetry": "Au", "relative_intensity": null, "raman_active": false, "kinetic_energy": "Cl 67%, Na 32%"}, {"frequency_cm-1": 136, "symmetry": "B3u (∥ a)", "relative_intensity": 0, "raman_active": false, "kinetic_energy": "Cl 70%, Sc 16%"}, {"frequency_cm-1": 137, "symmetry": "B2u (∥ b)", "relative_intensity": 4, "raman_active": false, "kinetic_energy": "Cl 91%"}, {"frequency_cm-1": 140, "symmetry": "B3g", "relative_intensity": null, "raman_active": true, "kinetic_energy": "Cl 41%, Na 36%, Sc 23%"}, {"frequency_cm-1": 144, "symmetry": "Au", "relative_intensity": null, "raman_active": false, "kinetic_energy": "Cl 70%, Na 25%"}, {"frequency_cm-1": 152, "symmetry": "B3u (∥ a)", "relative_intensity": 0, "raman_active": false, "kinetic_energy": "Na 76%, Cl 21%"}, {"frequency_cm-1": 157, "symmetry": "B1g", "relative_intensity": null, "raman_active": true, "kinetic_energy": "Na 47%, Cl 47%"}, {"frequency_cm-1": 162, "symmetry": "B2u (∥ b)", "relative_intensity": 5, "raman_active": false, "kinetic_energy": "Cl 49%, Na 42%"}, {"frequency_cm-1": 163, "symmetry": "B2g", "relative_intensity": null, "raman_active": true, "kinetic_energy": "Cl 43%, Na 31%, Sc 26%"}, {"frequency_cm-1": 170, "symmetry": "B1u (∥ c)", "relative_intensity": 29, "raman_active": false, "kinetic_energy": "Cl 57%, Na 40%"}, {"frequency_cm-1": 174, "symmetry": "B1u (∥ c)", "relative_intensity": 0, "raman_active": false, "kinetic_energy": "Na 68%, Cl 29%"}, {"frequency_cm-1": 180, "symmetry": "B1g", "relative_intensity": null, "raman_active": true, "kinetic_energy": "Na 50%, Cl 41%"}, {"frequency_cm-1": 180, "symmetry": "B3u (∥ a)", "relative_intensity": 14, "raman_active": false, "kinetic_energy": "Na 53%, Cl 46%"}, {"frequency_cm-1": 181, "symmetry": "Ag", "relative_intensity": null, "raman_active": true, "kinetic_energy": "Cl 62%, Sc 22%, Na 15%"}, {"frequency_cm-1": 183, "symmetry": "B3g", "relative_intensity": null, "raman_active": true, "kinetic_energy": "Cl 55%, Na 41%"}, {"frequency_cm-1": 185, "symmetry": "Ag", "relative_intensity": null, "raman_active": true, "kinetic_energy": "Na 54%, Cl 46%"}, {"frequency_cm-1": 189, "symmetry": "B3g", "relative_intensity": null, "raman_active": true, "kinetic_energy": "Cl 46%, Na 36%, Sc 18%"}, {"frequency_cm-1": 189, "symmetry": "B2u (∥ b)", "relative_intensity": 30, "raman_active": false, "kinetic_energy": "Cl 60%, Na 38%"}, {"frequency_cm-1": 190, "symmetry": "B1g", "relative_intensity": null, "raman_active": true, "kinetic_energy": "Cl 45%, Na 34%, Sc 21%"}, {"frequency_cm-1": 192, "symmetry": "Au", "relative_intensity": null, "raman_active": false, "kinetic_energy": "Cl 62%, Na 35%"}, {"frequency_cm-1": 197, "symmetry": "B2g", "relative_intensity": null, "raman_active": true, "kinetic_energy": "Cl 95%", "motion": "stretches Sc–Cl"}, {"frequency_cm-1": 200, "symmetry": "Ag", "relative_intensity": null, "raman_active": true, "kinetic_energy": "Cl 100%", "motion": "stretches Sc–Cl"}, {"frequency_cm-1": 206, "symmetry": "B1u (∥ c)", "relative_intensity": 3, "raman_active": false, "kinetic_energy": "Cl 78%, Na 15%", "motion": "stretches Sc–Cl"}, {"frequency_cm-1": 207, "symmetry": "B3u (∥ a)", "relative_intensity": 0, "raman_active": false, "kinetic_energy": "Cl 77%", "motion": "stretches Sc–Cl"}, {"frequency_cm-1": 210, "symmetry": "B1g", "relative_intensity": null, "raman_active": true, "kinetic_energy": "Cl 89%", "motion": "stretches Sc–Cl"}, {"frequency_cm-1": 213, "symmetry": "B3g", "relative_intensity": null, "raman_active": true, "kinetic_energy": "Cl 81%", "motion": "stretches Sc–Cl"}, {"frequency_cm-1": 221, "symmetry": "B2g", "relative_intensity": null, "raman_active": true, "kinetic_energy": "Cl 57%, Na 42%"}, {"frequency_cm-1": 222, "symmetry": "B2u (∥ b)", "relative_intensity": 4, "raman_active": false, "kinetic_energy": "Cl 94%"}, {"frequency_cm-1": 223, "symmetry": "Au", "relative_intensity": null, "raman_active": false, "kinetic_energy": "Cl 94%"}, {"frequency_cm-1": 265, "symmetry": "Ag", "relative_intensity": null, "raman_active": true, "kinetic_energy": "Cl 93%", "motion": "stretches Sc–Cl"}, {"frequency_cm-1": 266, "symmetry": "B2g", "relative_intensity": null, "raman_active": true, "kinetic_energy": "Cl 91%", "motion": "stretches Sc–Cl"}, {"frequency_cm-1": 272, "symmetry": "B2u (∥ b)", "relative_intensity": 12, "raman_active": false, "kinetic_energy": "Cl 85%", "motion": "stretches Sc–Cl"}, {"frequency_cm-1": 275, "symmetry": "B1u (∥ c)", "relative_intensity": 100, "raman_active": false, "kinetic_energy": "Cl 52%, Sc 48%", "motion": "stretches Sc–Cl"}, {"frequency_cm-1": 278, "symmetry": "Au", "relative_intensity": null, "raman_active": false, "kinetic_energy": "Cl 96%", "motion": "stretches Sc–Cl"}, {"frequency_cm-1": 278, "symmetry": "B3u (∥ a)", "relative_intensity": 0, "raman_active": false, "kinetic_energy": "Cl 52%, Sc 48%", "motion": "stretches Sc–Cl"}, {"frequency_cm-1": 287, "symmetry": "B3g", "relative_intensity": null, "raman_active": true, "kinetic_energy": "Cl 61%, Sc 39%", "motion": "stretches Sc–Cl"}, {"frequency_cm-1": 291, "symmetry": "B1g", "relative_intensity": null, "raman_active": true, "kinetic_energy": "Cl 59%, Sc 41%", "motion": "stretches Sc–Cl"}, {"frequency_cm-1": 324, "symmetry": "B2u (∥ b)", "relative_intensity": 74, "raman_active": false, "kinetic_energy": "Cl 53%, Sc 46%", "motion": "stretches Sc–Cl"}, {"frequency_cm-1": 330, "symmetry": "B1g", "relative_intensity": null, "raman_active": true, "kinetic_energy": "Sc 59%, Cl 41%", "motion": "stretches Sc–Cl"}, {"frequency_cm-1": 332, "symmetry": "B3u (∥ a)", "relative_intensity": 79, "raman_active": false, "kinetic_energy": "Sc 61%, Cl 38%", "motion": "stretches Sc–Cl"}, {"frequency_cm-1": 336, "symmetry": "B3g", "relative_intensity": null, "raman_active": true, "kinetic_energy": "Sc 60%, Cl 39%", "motion": "stretches Sc–Cl"}, {"frequency_cm-1": 344, "symmetry": "B1u (∥ c)", "relative_intensity": 3, "raman_active": false, "kinetic_energy": "Sc 62%, Cl 37%", "motion": "stretches Sc–Cl"}, {"frequency_cm-1": 354, "symmetry": "Ag", "relative_intensity": null, "raman_active": true, "kinetic_energy": "Cl 51%, Sc 48%", "motion": "stretches Sc–Cl"}, {"frequency_cm-1": 357, "symmetry": "B2g", "relative_intensity": null, "raman_active": true, "kinetic_energy": "Cl 52%, Sc 46%", "motion": "stretches Sc–Cl"}, {"frequency_cm-1": 383, "symmetry": "Au", "relative_intensity": null, "raman_active": false, "kinetic_energy": "Sc 58%, Cl 41%", "motion": "stretches Sc–Cl"}]}, "ground_state": {"method": "r²SCAN+rVV10", "program": "dft", "energy_above_hull_meV_per_atom": 1, "magnetic_order": "none"}, "notes_on_the_results": {"notes": ["The Born charges, as means over directions and each element's atoms, are 1.21 for Na, 3.32 for Sc and −1.13 for Cl. A line's dipole needn't follow from the mean Born charges, since their principal values run from −1.94 to −0.47 for Cl.", "The remaining notes are on the crystal's structure and ground state.", "Learned potentials relaxed some other structures of this formula and put them higher, and DFT didn't calculate them, so one may still be lower."]}, "run_times": {"this_property": ["r²SCAN+rVV10 finite-difference Γ-point phonons with their ground state (24 atoms, 18 k-points): 2.4 min on 16 vCPUs (Intel Xeon).", "r²SCAN DFPT permittivity and Born charges with their ground state (24 atoms, 18 k-points, further k-points of its own for the field's response): 19 s on 16 vCPUs (AMD EPYC).", "Together these used 44 vCPU-minutes."]}}